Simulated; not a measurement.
{"formula": "MgPdZn", "space_group": "Imma", "property": "relaxed structure and formation energy", "method": {"name": "r²SCAN", "program": "dft", "known_error": "On alloys and other crystals with few anions or none in our tests, it missed measured formation enthalpies by 0.05 eV per atom and volumes by 1.5% on average. Its competing phases and elements may have used any of our builds. Put on one zero, their energies agreed within 0.13 meV per atom in nine of ten, but about one magnetic run in fifty ended in another state."}, "notes": ["A learned potential took the relaxation's first steps, and DFT finished it. No distortion of lower symmetry was looked for, except any that an order of spins or orbitals brings, so the crystal may be unstable against one.", "The hull is built from a list of measured and predicted phases of these elements, in the same method. Most of those were relaxed by a learned potential and then loosely by DFT, which in a few left the potential's cell as it was.", "In our tests the cohesive energies of 22 transition metals missed by 0.4 eV per atom on average, and a compound carries its elements' errors in proportion.", "The states at the Fermi level are averaged over about 0.1 eV.", "The formation energy is relative to hcp Mg, fcc Pd (ferromagnetic in r²SCAN, unlike the real metal; the moments lower that metal by about 10 meV per Pd atom) and hcp Zn."], "structure": {"cell": {"a": 4.97, "b": 5.517, "c": 7.051}, "sites": [["Mg", "4e", 0, 0.25, 0.6312], ["Pd", "4a", 0, 0, 0], ["Zn", "4c", 0.25, 0.25, 0.25]], "relaxed_in": "r²SCAN", "before_relaxation": {"source": "a calculated one from the Alexandria database", "space_group": "Imma", "cell": {"a": 5.018, "b": 5.564, "c": 7.147}, "sites": [["Mg", "4e", 0, 0.25, 0.6313], ["Pd", "4a", 0, 0, 0], ["Zn", "4c", 0.25, 0.25, 0.25]]}}, "values": {"formation_energy_eV_per_atom": -0.537, "energy_above_hull_meV_per_atom": 11, "cohesive_energy_eV_per_atom": 2.96, "band_gap_eV": 0.0, "states_at_fermi_level_per_eV_per_atom": 0.32, "unenhanced_sommerfeld_coefficient_mJ_per_K2_per_mol_of_atoms": 0.75, "density_g_per_cm3": 6.74, "volume_Å3_per_atom": 16.11, "magnetic_order": "none", "dimensions_of_bonding": 3, "is_polar": false, "nearest_neighbours_Å": {"Zn–Zn": 2.48, "Pd–Zn": 2.56, "Mg–Pd": 2.94}, "neighbours": {"Mg": "6 Pd (2 at 2.94 and 4 at 2.99 Å), 6 Zn (2 at 2.96 and 4 at 3.14 Å) and 4 Mg (2 at 3.00 and 2 at 3.32 Å)", "Pd": "4 Zn at 2.56 Å, 2 Pd at 2.76 Å and 6 Mg (2 at 2.94 and 4 at 2.99 Å) [icosahedron]", "Zn": "2 Zn at 2.48 Å, 4 Pd at 2.56 Å and 6 Mg (2 at 2.96 and 4 at 3.14 Å) [icosahedron]"}, "lowest_mixture_of_other_formulas": [{"formula": "Mg2PdZn3", "space_group": "R-3m", "share_of_atoms": 0.5, "formation_energy_eV_per_atom": -0.409, "structure_is_from": "Alexandria"}, {"formula": "MgPd2Zn", "space_group": "P4/mmm", "share_of_atoms": 0.333, "formation_energy_eV_per_atom": -0.67, "structure_is_from": "OQMD"}, {"formula": "MgPd", "space_group": "Pm-3m", "share_of_atoms": 0.167, "formation_energy_eV_per_atom": -0.717, "structure_is_from": "the Materials Project"}], "energy_above_that_mixture_meV_per_atom": 11}, "notes_on_the_results": {"notes": ["Another structure of this formula, one from Alexandria in space group Cmcm, lies 11 meV per atom above the crystal.", "No lower state came from starting with parallel spins."]}, "run_times": {"relaxation_and_ground_state": ["The learned potential PET-MAD, first guess at the structure, which DFT may not use (6 atoms): 14 s on 4 vCPUs (AMD EPYC).", "r²SCAN single point, 5 runs (6 atoms): from 6 s (7×7×7 k-mesh, light settings) to 16 s (10×10×10 k-mesh) on 4 vCPUs, summing to 51 s.", "r²SCAN relaxation (6 atoms, 432 k-points, 5 steps): 13 s on 4 vCPUs (Intel Xeon).", "r²SCAN relaxation (6 atoms, 10×10×10 k-mesh, 4 steps): 10 s on 16 vCPUs (AMD EPYC).", "r²SCAN single point with band energies (6 atoms, 8×8×8 k-mesh, bands at 371 k-points): 9 s on 16 vCPUs (AMD EPYC).", "Together these used 10 vCPU-minutes."]}}